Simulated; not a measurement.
{"formula": "Zn(NO3)2", "space_group": "R-3", "property": "band gap", "method": {"name": "HSE06, without phonons or spin–orbit coupling, but for the values that name the coupling", "program": "dft"}, "notes": ["The nitrate ion also absorbs light near 4.1 eV, by an excitation within the ion, which a band gap leaves out (in water at 303 nm: Holliman et al., 2017, Sci. Rep. 7, 11105).", "HSE06's band edges were sought on its k-mesh, at points where the ground state's bands lie at or near their edges, and where its own levels pointed to a narrower gap. So a place that symmetry doesn't fix is usually taken from those bands, and is only rough.", "Coordinates of k are in the reciprocal axes of the conventional cell."], "structure": {"cell": {"a": 10.478, "c": 12.803}, "sites": [["Zn", "3a", 0, 0, 0], ["Zn", "9e", 0.5, 0, 0], ["N", "6c", 0, 0, 0.335], ["N", "18f", 0.0447, 0.2748, 0.1171], ["O", "18f", 0.0085, 0.8854, 0.6649], ["O", "18f", 0.014, 0.6373, 0.6198], ["O", "18f", 0.0322, 0.6043, 0.1427], ["O", "18f", 0.0685, 0.1692, 0.1146]], "relaxed_in": "r²SCAN", "starting_structure": "a guess, made by putting other elements into another crystal's structure, and relaxing or resizing it with learned potentials"}, "values": {"band_gap_eV": 5.34, "gap_type": "indirect", "valence_top_at": "Γ", "conduction_bottom_at": "zone-boundary point k = (0, 1, 0.5)", "least_direct_gap_eV": 5.47, "least_direct_gap_at": "near k = (0.25, 0.12, 0.4)", "band_gap_with_spin_orbit_eV": 5.34}, "ground_state": {"method": "r²SCAN", "program": "dft", "energy_above_hull_meV_per_atom": 0, "band_gap_eV": 3.8, "magnetic_order": "none"}, "notes_on_the_results": {"notes": ["Spin–orbit coupling doesn't change the gap in r²SCAN on this structure, and so is taken not to change HSE06's."], "on_the_method": {"known_error": "In our tests on crystals other than halides to which it gave 4 to 6 eV, HSE06 missed 14 measured band gaps by 0.4 eV on average, nearly always too narrow, and 28 edges of absorption by as much, either way."}}, "run_times": {"this_property": ["HSE06 single point with band energies (36 atoms, 3×3×3 k-mesh, bands at 5 k-points): 43 s on 16 vCPUs (AMD EPYC).", "r²SCAN+SOC single point with band energies (36 atoms, 3×3×3 k-mesh, with a search for the band edges over many further k-points): 15 s on 16 vCPUs (AMD EPYC).", "Together these used 15 vCPU-minutes.", "Of these, the runs added for a study of the band edges with spin–orbit coupling (methods run: r²SCAN+SOC) used 4.0 vCPU-minutes.", "A calculation may also rest on runs that weren't added for it."]}}